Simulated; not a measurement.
{"formula": "Pu2Si2O7", "space_group": "C2/m", "property": "refractive index and optical absorption", "method": {"name": "r²SCAN by independent particles, moved to HSE06's gap, without excitons, local fields, phonons or spin–orbit coupling", "program": "dft", "known_error": "We have no test on magnets, and in our tests on 54 other crystals with direct gaps over 1.2 eV, it missed the refractive index measured below the gap by 3% on average."}, "notes": ["Spin–orbit coupling, which is left out, splits a partly filled f shell, and may change the gap and this spectrum markedly.", "The onsets share the error of HSE06's gap. We have no test on such magnets, and in our tests on four magnetic dioxides of actinides HSE06 missed the measured gap by 0.3 eV on average.", "The remaining notes are on the crystal's structure and ground state.", "A partly filled 5f shell has several states in r²SCAN, and a calculation can end in one that is up to 0.1 eV per atom above the lowest, with another gap and another ranking of the magnetic orders.", "r²SCAN puts the filled 5f levels of plutonium too high and the empty ones too low, so the real gap may be much wider than r²SCAN's, as it was by 1.5 to 2 eV in our tests of three dioxides.", "With spin–orbit coupling a gap in r²SCAN is usually too narrow, so it needn't be nearer the real one than the gap without.", "r²SCAN can choose the wrong magnetic order, or give one to a crystal that really has none."], "caution": "Some of these results are doubtful; see the notes after them.", "structure": {"cell": {"a": 7.195, "b": 9.232, "c": 4.75, "beta": 100.8}, "sites": [["Pu", "4g", 0, 0.3044, 0], ["Si", "4i", 0.2116, 0, 0.4178], ["O", "2c", 0, 0, 0.5], ["O", "4i", 0.3652, 0, 0.7165], ["O", "8j", 0.235, 0.1452, 0.2326]], "relaxed_in": "r²SCAN", "starting_structure": "a calculated one from the Alexandria database"}, "values": {"refractive_index_at_long_wavelengths": 1.79, "electronic_permittivity": 3.21, "refractive_index_at_589_nm": 1.82, "refractive_index_at_589_nm_by_polarisation": {"at 11° from c": 1.75, "at 22° from a": 1.83, "along b": 1.88}, "birefringence_at_long_wavelengths": 0.109, "birefringence_at_589_nm": 0.134, "abbe_number": 32, "onset_of_direct_absorption_at_1_per_μm_eV": 3.5, "onset_above_band_gap_eV": 0.08, "onset_of_direct_absorption_at_10_per_μm_eV": 3.58, "direct_absorption_at_589_nm_per_μm": 0, "efficiency_of_an_ideal_solar_cell_0.5_μm_thick_by_direct_absorption_percent": 1.2}, "ground_state": {"method": "r²SCAN", "program": "dft", "energy_above_hull_meV_per_atom": 29, "magnetic_order": "antiferromagnetic", "kind_of_order_is_decided_in_this_method": false}, "notes_on_the_results": {"notes": ["Every transition is moved up by 2.44 eV, which makes the least direct gap 3.43 eV, as in HSE06. That is also its band gap, to within 0.02 eV.", "The transition across r²SCAN's least direct gap is forbidden or nearly so: its Kane energy 2|p|²/m is under 0.01 eV. No transition at that point up to 3.0 eV higher has a mean Kane energy of 1 eV.", "Some polarisation reaches 1 per μm at 3.47 eV, and at 3.93 eV all of them do, a spread of 0.46 eV. The first polarisation lies at 37° from c and the last along c, 39° apart. In between, the strongest absorption falls back to 1.5 per μm, at 3.90 eV.", "Up to 10 eV, the mean ε₂, smoothed by 0.1 eV, has 5 peaks, of which the lowest in energy and the most prominent are 0.86 at 3.6 eV, 0.33 at 4.5 eV, 1.3 at 6.5 eV and 1.3 at 7.6 eV.", "The shift exceeds the gap that it corrects, so the strength of the absorption near the edge is uncertain. Where that absorption is strong, the index is uncertain too, even at long wavelengths. In a magnet one shift for all transitions is crude, and those within an ion's own shell, which colour many such crystals, are missing. With Pu, spin–orbit coupling could lower the edge by anything from almost nothing to about 1.2 eV, and no value from this spectrum is corrected for that. If p, d or f levels of Pu form a band edge, spin–orbit coupling mixes them, which can brighten a weak or forbidden transition, though not one that parity forbids, and can shrink the spread between polarisations. r²SCAN misplaces the f levels of Pu, so the transitions from or to them are unreliable.", "The remaining notes are on the crystal's structure and ground state.", "The crystal lies 29 meV per atom above another structure of this formula, one built by analogy in space group P2_1/m.", "The ground state's moments on plutonium are the spins alone, without the orbital moments that spin–orbit coupling brings. The real moments on plutonium, and their order, may be quite different, or they may vanish.", "The magnetic order is undecided, since the lowest states are too close to rank with confidence.", "The gap depends on the order: in r²SCAN and on the same k-points, another state, with a net moment of 10.0 μB per formula unit, has a gap that is 0.16 eV narrower."]}, "run_times": {"this_property": ["HSE06 single point with band energies, 2 runs (22 atoms, 3×3×3 k-mesh, bands at 5 k-points, spin-polarised): 6.0 to 7.8 min each on 16 vCPUs (Intel Xeon).", "PBEsol+U single point, 2 runs (22 atoms, 2×2×2 k-mesh, spin-polarised): 12 to 29 s each on 4 vCPUs (Intel Xeon).", "PBEsol+U search for the lowest filling of the orbitals (22 atoms, 2×2×2 k-mesh, spin-polarised, light settings): 56 s on 4 vCPUs (Intel Xeon).", "r²SCAN single point with independent-particle optics, 2 runs (22 atoms, 128 k-points, spin-polarised): 99 s (1 k-point for the optics, 77 empty bands) and 19 min (115 empty bands, k·p interpolation between the k-points) on 16 vCPUs (Intel Xeon).", "Together these used 9.2 vCPU-hours."]}}